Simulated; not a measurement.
{"material": "Pt(001) on Nb₂O₅(110) (B-type pentoxide structure)", "family": "metal films on oxides and halides", "design": {"metal": "Pt(001)", "substrate": "Nb2O5(110)"}, "interface": "Pt(001) on Nb₂O₅(110) (B-type pentoxide structure)", "metal_structure": "fcc", "model": "A clean film on a clean face, at 0 K. It is strained to a common cell with at least six of its atoms to a layer, and never to a smaller one or a multiple of that, even where the two lattices match, so it usually meets the face at many different sites. The work of adhesion is the work to part them, or twice the metal's surface energy if that is less. The contact angle follows from it by the Young–Dupré equation.", "method": "r²SCAN+rVV10 with PAW at 450 eV, in the DFT code. The learned potential PET-MAD searched for the face's reconstruction and the film's placing, and DFT relaxed the lowest that it found, with the ceramic's lower half held and the film's outer layers rigid. There is no dipole correction. Each material's crystal and surface energy, and an insulator's band edges, were calculated once beforehand, and aren't among this design's timed runs.", "check_against_measurements": {"summary": "The work of adhesion was compared with published wetting, mostly read at second hand (Harding 1970, Ogino 1973, Li 1992, Gladkikh 2015, and others). Nearly all is of liquid drops, whose works were divided by 0.78, the median ratio of the liquids' measured tensions to the calculated surface energies. On 46 pairs, changes were 0.73 J/m² off, against 0.84 for predicting none, but changes of substrate alone were no better than predicting none, and Fe, Co and Ni on silica came out about 1 J/m² too low. So the least change is supported only for a change of metal. A single contact angle, fitted to all pairs, does better, at 0.60. Pairs that reacted in the laboratory were left out, though some are allowed here, such as Ti on MgO. The angle was not scored, and the height and the barrier are unchecked. Three pairs that were found later, on Y₂O₃ and BaTiO₃, were missed by 0.4 to 0.6 J/m², and leave those figures nearly as they are. Only 16 of the listed crystals were compared, so the rest are unchecked, as are films of Sb, Bi and compounds.", "properties": {"work of adhesion": {"bar": "missed, with an error in a change of 0.73 J/m² where at most 0.45 was allowed, and 73% of signs right where 80% were needed", "least_change_taken_as_resolved": "0.8 J/m²"}}, "failed": {"a work of adhesion's change between two substrates": "an error in a change of 0.68 J/m², against a bar of 0.45 and 0.60 for predicting no change"}}, "warnings": ["There is no Hubbard U, and no spin unless the metal is a magnet, so electrons that pass to the oxide's cations are poorly described."], "work_of_adhesion_J_per_m2": 1.11, "work_to_part_J_per_m2": 1.11, "work_to_part_before_sides_relax_J_per_m2": 1.48, "work_to_part_by_PET_MAD_J_per_m2": 0.65, "given_back_as_sides_relax_J_per_m2": {"film": 0.08, "ceramic": 0.28}, "contact_angle_degrees": 124, "metal_surface_energy_J_per_m2": 2.5, "ceramic_surface_energy_mean_of_both_faces_J_per_m2": 1.24, "first_layer_above_highest_ceramic_atom_angstrom": 2.1, "first_layer_to_nearest_ceramic_atom": {"Pt–O": {"least_angstrom": 2.1, "mean_angstrom": 2.82, "film_atoms": 10, "film_atoms_near_the_least": 4, "near_means_within_angstrom": 0.35}, "Pt–Nb": {"least_angstrom": 2.57, "mean_angstrom": 3.42, "film_atoms": 10, "film_atoms_near_the_least": 3, "near_means_within_angstrom": 0.35}}, "in_the_top_angstrom_of_a_cell_of_the_bare_face": "2 O and 1 Nb", "area_angstrom2": 73.6, "film_principal_strains": [-0.0148, -0.0307], "angle_as_laid_between_film_shortest_in_plane_bond_and_face_shortest_repeat_degrees": 14.3, "k_mesh": [4, 3, 1], "electron_barrier_with_HSE06_edges_eV": 1.59, "ceramic_HSE06_gap_on_its_mesh_eV": 4.18, "barrier_range_over_the_middle_atoms_eV": 0.7, "barrier_definition": "The bulk's HSE06 conduction edge, lined up on the electrostatic potential at the slab's middle atoms, less the slab's r²SCAN+rVV10 Fermi level. The range is the span of those atoms' line-ups. That span is between single sites of a thin, relaxed slab, and isn't the mean's error. In 173 test designs the innermost atoms alone moved the mean by at most about 0.25 eV.", "bulk_HSE06_and_r2SCAN_edges_seconds_on_16_CPUs": 34, "crystals": ["Nb₂O₅ is indexed in C2/c, with a = 12.775 Å, b = 4.868 Å, c = 5.549 Å, β = 105.1°, as DFT relaxed it. It started from the Crystallography Open Database's entry 1528678, which PET-MAD relaxed first."], "structure_relaxed_by_PET_MAD": {"cell_angstrom": [[3.889, 6.631, 0.0], [-7.209, 6.631, 0.0], [0.0, 0.0, 27.595]], "elements": ["O", "O", "Nb", "Nb", "O", "O", "O", "O", "O", "O", "Nb", "Nb", "O", "O", "O", "O", "Nb", "Nb", "O", "O", "O", "O", "O", "O", "Nb", "Nb", "O", "O", "O", "O", "Nb", "Nb", "O", "O", "O", "O", "O", "O", "Nb", "Nb", "O", "O", "O", "O", "Nb", "Nb", "O", "O", "O", "O", "O", "O", "Nb", "Nb", "O", "O", "Pt", "Pt", "Pt", "Pt", "Pt", "Pt", "Pt", "Pt", "Pt", "Pt", "Pt", "Pt", "Pt", "Pt", "Pt", "Pt", "Pt", "Pt", "Pt", "Pt", "Pt", "Pt", "Pt", "Pt", "Pt", "Pt", "Pt", "Pt", "Pt", "Pt", "Pt", "Pt", "Pt", "Pt", "Pt", "Pt", "Pt", "Pt", "Pt", "Pt"], "positions_angstrom": [[-0.349, 4.59, 5.5], [-2.009, 11.22, 5.5], [0.198, 2.82, 6.123], [-1.462, 9.451, 6.123], [0.238, 0.98, 5.635], [-1.422, 7.611, 5.635], [-4.508, 7.196, 6.574], [1.041, 7.196, 6.574], [-5.332, 9.686, 6.653], [0.217, 9.686, 6.653], [-0.657, 6.073, 6.728], [-6.205, 6.073, 6.728], [-2.645, 9.323, 7.504], [-0.984, 2.692, 7.504], [-3.773, 12.084, 7.614], [-2.113, 5.454, 7.614], [-4.281, 8.409, 7.975], [1.267, 8.409, 7.975], [0.596, 5.135, 8.11], [-4.952, 5.135, 8.11], [-6.147, 7.551, 8.455], [-0.598, 7.551, 8.455], [-3.348, 7.197, 9.093], [2.2, 7.197, 9.093], [2.033, 5.09, 9.238], [-3.516, 5.09, 9.238], [-4.707, 9.866, 9.247], [-3.047, 3.235, 9.247], [-0.222, 2.899, 10.294], [-1.908, 9.531, 10.282], [0.139, 1.112, 10.186], [-1.525, 7.741, 10.186], [-3.301, 12.167, 10.28], [-1.636, 5.54, 10.277], [1.176, 5.25, 10.985], [-4.387, 5.236, 10.97], [-5.544, 7.709, 11.269], [0.0, 7.715, 11.262], [-0.767, 4.409, 11.52], [-2.416, 11.04, 11.51], [-2.801, 7.36, 11.744], [2.757, 7.35, 11.753], [-3.957, 10.19, 12.249], [-2.302, 3.516, 12.17], [-4.366, 6.781, 12.502], [1.184, 6.775, 12.493], [0.414, 3.21, 12.942], [-1.292, 9.778, 12.894], [-0.504, 5.673, 12.842], [-6.023, 5.655, 12.854], [1.935, 5.433, 13.908], [-3.499, 5.345, 13.77], [-5.192, 10.102, 13.651], [-3.561, 3.382, 13.564], [-4.608, 8.091, 13.931], [0.963, 8.126, 13.898], [5.484, 12.655, 15.959], [3.6, 9.265, 16.116], [0.953, 8.776, 15.917], [2.891, 11.905, 16.083], [0.186, 11.584, 15.795], [-2.309, 10.586, 16.102], [2.262, 14.581, 16.117], [-0.408, 14.178, 15.923], [4.25, 6.604, 16.127], [6.167, 10.062, 16.213], [3.318, 4.985, 18.141], [5.226, 8.248, 18.128], [2.602, 7.606, 18.06], [4.529, 10.941, 18.134], [1.921, 10.253, 18.027], [-0.61, 9.607, 18.039], [3.926, 13.573, 18.04], [1.294, 12.911, 18.061], [-1.255, 12.245, 18.044], [0.657, 15.558, 18.12], [5.565, 12.56, 20.132], [3.621, 9.244, 20.132], [1.012, 8.581, 20.132], [2.957, 11.897, 20.132], [0.348, 11.234, 20.132], [-2.26, 10.571, 20.132], [2.293, 14.549, 20.132], [-0.316, 13.886, 20.132], [4.285, 6.592, 20.132], [6.229, 9.908, 20.132], [3.313, 4.934, 22.095], [5.257, 8.25, 22.095], [2.649, 7.587, 22.095], [4.593, 10.902, 22.095], [1.985, 10.239, 22.095], [-0.624, 9.576, 22.095], [3.929, 13.554, 22.095], [1.321, 12.891, 22.095], [-1.288, 12.228, 22.095], [0.656, 15.544, 22.095]]}, "structure_relaxed_by_DFT": {"cell_angstrom": [[3.889, 6.631, 0.0], [-7.209, 6.631, 0.0], [0.0, 0.0, 27.595]], "elements": ["O", "O", "Nb", "Nb", "O", "O", "O", "O", "O", "O", "Nb", "Nb", "O", "O", "O", "O", "Nb", "Nb", "O", "O", "O", "O", "O", "O", "Nb", "Nb", "O", "O", "O", "O", "Nb", "Nb", "O", "O", "O", "O", "O", "O", "Nb", "Nb", "O", "O", "O", "O", "Nb", "Nb", "O", "O", "O", "O", "O", "O", "Nb", "Nb", "O", "O", "Pt", "Pt", "Pt", "Pt", "Pt", "Pt", "Pt", "Pt", "Pt", "Pt", "Pt", "Pt", "Pt", "Pt", "Pt", "Pt", "Pt", "Pt", "Pt", "Pt", "Pt", "Pt", "Pt", "Pt", "Pt", "Pt", "Pt", "Pt", "Pt", "Pt", "Pt", "Pt", "Pt", "Pt", "Pt", "Pt", "Pt", "Pt", "Pt", "Pt"], "positions_angstrom": [[-0.349, 4.59, 5.5], [-2.009, 11.22, 5.5], [0.198, 2.82, 6.123], [-1.462, 9.451, 6.123], [0.238, 0.98, 5.635], [-1.422, 7.611, 5.635], [-4.508, 7.196, 6.574], [1.041, 7.196, 6.574], [-5.332, 9.686, 6.653], [0.217, 9.686, 6.653], [-0.657, 6.073, 6.728], [-6.205, 6.073, 6.728], [-2.645, 9.323, 7.504], [-0.984, 2.692, 7.504], [-3.773, 12.084, 7.614], [-2.113, 5.454, 7.614], [-4.281, 8.409, 7.975], [1.267, 8.409, 7.975], [0.596, 5.135, 8.11], [-4.952, 5.135, 8.11], [-6.147, 7.551, 8.455], [-0.598, 7.551, 8.455], [-3.348, 7.197, 9.093], [2.2, 7.197, 9.093], [2.033, 5.09, 9.238], [-3.516, 5.09, 9.238], [-4.707, 9.866, 9.247], [-3.047, 3.235, 9.247], [-0.214, 2.903, 10.267], [-1.892, 9.527, 10.264], [0.138, 1.106, 10.18], [-1.526, 7.727, 10.175], [-3.309, 12.159, 10.27], [-1.647, 5.534, 10.266], [1.162, 5.228, 10.966], [-4.399, 5.216, 10.954], [-5.563, 7.672, 11.264], [-0.02, 7.681, 11.257], [-0.794, 4.378, 11.517], [-2.442, 11.011, 11.5], [-2.826, 7.347, 11.713], [2.732, 7.348, 11.712], [-3.978, 10.141, 12.186], [-2.33, 3.495, 12.132], [-4.354, 6.718, 12.496], [1.194, 6.726, 12.486], [0.345, 3.168, 12.915], [-1.33, 9.752, 12.892], [-0.531, 5.65, 12.834], [-6.05, 5.625, 12.843], [1.93, 5.372, 13.805], [-3.517, 5.308, 13.737], [-5.232, 10.018, 13.577], [-3.592, 3.341, 13.54], [-4.636, 8.062, 13.866], [0.987, 8.1, 13.852], [5.555, 12.595, 15.892], [3.619, 9.314, 16.021], [0.97, 8.723, 15.863], [2.946, 11.968, 16.008], [0.269, 11.495, 15.792], [-2.307, 10.633, 16.019], [2.256, 14.622, 16.037], [-0.378, 14.11, 15.886], [4.256, 6.655, 16.056], [6.208, 10.021, 16.121], [3.299, 5.028, 18.04], [5.222, 8.297, 18.035], [2.591, 7.66, 17.973], [4.547, 10.989, 18.034], [1.934, 10.307, 17.948], [-0.619, 9.661, 17.954], [3.914, 13.625, 17.974], [1.285, 12.952, 17.967], [-1.277, 12.294, 17.977], [0.649, 15.595, 18.039], [5.543, 12.618, 20.008], [3.598, 9.302, 20.008], [0.99, 8.639, 20.008], [2.934, 11.955, 20.008], [0.326, 11.292, 20.008], [-2.282, 10.629, 20.008], [2.27, 14.607, 20.008], [-0.338, 13.944, 20.008], [4.262, 6.65, 20.008], [6.207, 9.966, 20.008], [3.29, 4.992, 21.971], [5.234, 8.308, 21.971], [2.626, 7.645, 21.971], [4.57, 10.96, 21.971], [1.962, 10.297, 21.971], [-0.646, 9.634, 21.971], [3.906, 13.612, 21.971], [1.298, 12.949, 21.971], [-1.31, 12.286, 21.971], [0.634, 15.602, 21.971]]}, "run_times": ["search of a film's placings with PET-MAD (96 atoms): 86 s on 16 vCPUs (AMD EPYC).", "r²SCAN+rVV10 relaxation of a slab, 5 runs (40 to 96 atoms): 43 to 280 s each on 16 vCPUs (AMD EPYC, Intel Xeon).", "r²SCAN+rVV10 levels of a slab (96 atoms): 100 s on 16 vCPUs (AMD EPYC)."]}